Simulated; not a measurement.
{"formula": "Sr5Ga6O14", "space_group": "P2_1/c", "property": "point defect", "of": {"defect": "Ga on Sr's site", "site": ["Sr", "4e", 0.1593, 0.09, 0.469]}, "method": {"name": "DD-RSH-CAM supercell at one k-point, with the atoms held where r²SCAN left them after a search in PBEsol, and corrected for its size", "program": "VASP 6.6.1, with our DFT code for the band gap and the permittivities, and pydefect 0.10.1 for the correction", "known_error": "This sort of defect wasn't checked systematically, but donors' levels deeper than 0.1 eV were 0.4 eV from measured ones on average, and anion vacancies' 0.2 eV."}, "notes": ["In our tests on nine oxides of Zn, Cd or main-group metals, DD-RSH-CAM's gap was always wider than the measured one, by 0.7 eV on average. So this gap may be too wide, and levels may lie nearer one edge or both than is given.", "The remaining notes are on the crystal's structure and ground state.", "The measured crystal that matches it was made under high pressure, and may be only metastable at normal pressure.", "The gap in r²SCAN is typically 20 to 30% too narrow, by our tests."], "caution": "Some of these results are doubtful; see the notes after them.", "values": {"host_band_gap_eV": 6.63, "stable_charges": [1, 0, -1], "transition_levels": [{"charges": "+1/0", "above_valence_band_eV": 4.27, "below_conduction_band_eV": 2.36}, {"charges": "0/-1", "above_valence_band_eV": 4.64, "below_conduction_band_eV": 1.99}]}, "structure": {"cell": {"a": 8.156, "b": 8.191, "c": 10.894, "beta": 92.33}, "sites": [["Sr", "2a", 0, 0, 0], ["Sr", "4e", 0.1593, 0.09, 0.469], ["Sr", "4e", 0.4083, 0.7477, 0.0026], ["Ga", "4e", 0.1043, 0.7287, 0.7394], ["Ga", "4e", 0.2688, 0.0862, 0.753], ["Ga", "4e", 0.3867, 0.0598, 0.2122], ["O", "4e", 0.1015, 0.1816, 0.8377], ["O", "4e", 0.1058, 0.7208, 0.9056], ["O", "4e", 0.1633, 0.5774, 0.1618], ["O", "4e", 0.228, 0.5819, 0.6515], ["O", "4e", 0.3369, 0.2381, 0.6387], ["O", "4e", 0.4133, 0.0586, 0.3771], ["O", "4e", 0.4243, 0.0104, 0.8654]], "relaxed_in": "r²SCAN", "starting_structure": "a measured one from the Crystallography Open Database"}, "ground_state": {"method": "r²SCAN", "program": "our DFT code", "energy_above_hull_meV_per_atom": 4, "magnetic_order": "none"}, "notes_on_the_results": {"notes": ["Charges from +1 to −1 were calculated, in a supercell of 100 atoms whose images lie 11.6 Å apart. There, at one mean-value k-point, away from Γ, VASP relaxed eleven defect structures with PBEsol, and then, with r²SCAN, the best at each charge that the defect held. A relaxation stops, often at its first step in the second functional, once it is predicted to gain under 4 meV more in the first or 8 meV in the second, and that gain is counted. One that runs out of steps may have up to 50 meV left. The size correction (after Kumagai and Oba) uses a static permittivity of 8.2 to 12.2 by axis. Of three sites it is on the one that is lowest at a charge of +1, by 0.63 and 1.12 eV in PBEsol. Its other charges were started only there, and on another site its levels may differ.", "VASP then ran DD-RSH-CAM on three of the defect's structures and on the perfect cell, with the atoms held. Those are the states that were stable in r²SCAN or might become so, and the hybrid hasn't tested any other charge. The valence-band top is the perfect cell's highest level, moved by r²SCAN's step from its k-point to the true top, and the gap of 6.6 eV is DD-RSH-CAM's by our DFT code. DD-RSH-CAM's share of exact exchange falls from 100% at short range to 31% at long range, which is the inverse of the crystal's electronic permittivity, and is half way between at 0.4 Å.", "As the Fermi level rises through the gap, the defect's charge goes from +1 to 0, then −1. (+1/0) lies 4.27 eV above the valence-band top and 2.36 eV below the conduction-band bottom. (0/−1) lies 4.64 eV above the valence-band top and 1.99 eV below the conduction-band bottom.", "Counting from the valence-band top, the study from r²SCAN's energies, in HSE06's gap of 4.8 eV, has (+1/0) at 2.96 eV; (0/−1) at 3.25 eV. That puts (+1/0) 1.80 eV and (0/−1) 1.52 eV below HSE06's conduction-band bottom.", "At a charge of +1, it has 5 O at 1.86 to 2.18 Å, where Sr had 6 O at 2.35 to 2.82 Å (of which 1 O is now 3.43 Å away), and lies 0.5 Å off the site. At a charge of 0, with one unpaired electron and 52% of the atoms' spin on one Ga, it has 3 O at 1.87 to 2.05 Å, where Sr had 6 O at 2.35 to 2.82 Å (of which 3 O are now 2.79 to 3.31 Å away), and lies 0.6 Å off the site. At a charge of −1, it has 3 O at 1.94 to 2.51 Å, where Sr had 6 O at 2.35 to 2.82 Å (of which 3 O are now 2.94 to 3.36 Å away), and lies 0.5 Å off the site.", "At a charge of 0, DD-RSH-CAM leaves a force of 0.8 eV/Å, net of any in the perfect cell, on an atom, so that state might gain up to some tenths of an eV by relaxing.", "Places off the site weren't searched at a charge of +1, and so small an ion may lie lower at one. Only the nearest neighbours are listed, so longer bonds may be left out."]}, "run_times": {"this_property": ["Our DFT code, r²SCAN DFPT permittivity and Born charges with their ground state (50 atoms, 18 k-points, further k-points of its own for the field's response): 71 s on 16 vCPUs (AMD EPYC).", "Our DFT code, RPA@r²SCAN dielectric matrix at one q-point with its ground state (50 atoms, 1 k-point, 3,033 empty bands, 100 eV screening cutoff): 3.0 min on 16 vCPUs (AMD EPYC).", "Our DFT code, DD-RSH-CAM single point (50 atoms, 8 k-points): 4.2 min on 32 vCPUs (AMD EPYC).", "Our DFT code, DD-RSH-CAM's screened stand-in single point with band energies (50 atoms, 8 k-points, bands at 1 k-point): 3.2 min on 32 vCPUs (AMD EPYC).", "Our DFT code, r²SCAN single point (50 atoms, 18 k-points): 12 s on 16 vCPUs (AMD EPYC).", "Our DFT code, HSE06 single point with band energies (50 atoms, 8 k-points, bands at 1 k-point): 2.8 min on 32 vCPUs (AMD EPYC).", "Our DFT code, r²SCAN single point with band energies (50 atoms, 36 k-points, bands at 4 k-points): 19 s on 16 vCPUs (AMD EPYC).", "Our DFT code, r²SCAN DFPT Γ-point phonons, permittivity and Born charges with their ground state (50 atoms, 18 k-points, further k-points of its own for the field's response): 5.1 min on 16 vCPUs (AMD EPYC).", "pydefect, finite-size charge corrections, 12 runs: 2 to 3 s each on 4 vCPUs, summing to 26 s.", "Its runs, timed or not, include those on the perfect crystal, and the semilocal search for the defect's structures."]}}